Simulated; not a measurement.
{"formula": "TlLaGeSe4", "space_group": "Pbca", "property": "point defect", "of": {"defect": "Se vacancy", "site": ["Se", "8c", 0.0932, 0.6605, 0.7031]}, "method": {"name": "DD-RSH-CAM supercell at one k-point, with the atoms held where r²SCAN+rVV10 left them after a search in PBEsol, and corrected for its size", "program": "VASP 6.6.1, with our DFT code for the band gap and the permittivities, and pydefect 0.10.1 for the correction", "known_error": "Seven anion vacancies' levels were 0.2 eV from measured ones on average."}, "notes": ["Only the nearest neighbours are listed, so longer bonds may be left out.", "The remaining notes are on the crystal's structure and ground state.", "The gap in r²SCAN+rVV10 is typically 20 to 30% too narrow, by our tests.", "With spin–orbit coupling a gap in r²SCAN+rVV10 is usually too narrow, so it needn't be nearer the real one than the gap without."], "caution": "Some of these results are doubtful; see the notes after them.", "values": {"host_band_gap_eV": 2.21, "stable_charges": [2, 0], "further_charges_may_be_stable": true, "transition_levels": [{"charges": "+2/0", "above_valence_band_eV": 0.73, "below_conduction_band_eV": 1.49}]}, "structure": {"cell": {"a": 7.132, "b": 19.116, "c": 11.54}, "sites": [["Tl", "8c", 0.1695, 0.1969, 0.2476], ["La", "8c", 0.2277, 0.0664, 0.8935], ["Ge", "8c", 0.2158, 0.1134, 0.5564], ["Se", "8c", 0.0331, 0.685, 0.0015], ["Se", "8c", 0.0726, 0.5844, 0.4069], ["Se", "8c", 0.0932, 0.6605, 0.7031], ["Se", "8c", 0.1232, 0.0047, 0.6411]], "relaxed_in": "r²SCAN+rVV10", "starting_structure": "a measured one from the Crystallography Open Database"}, "ground_state": {"method": "r²SCAN+rVV10", "program": "our DFT code", "energy_above_hull_meV_per_atom": 0, "magnetic_order": "none"}, "notes_on_the_results": {"notes": ["Charges from +2 to 0 were calculated, in a supercell of 112 atoms whose images lie 13.6 Å apart. There, at one mean-value k-point, away from Γ, VASP relaxed eight defect structures with PBEsol, and then, with r²SCAN+rVV10, the best at each charge that the defect held. A relaxation stops, often at its first step in the second functional, once it is predicted to gain under 4 meV more in the first or 8 meV in the second, and that gain is counted. One that runs out of steps may have up to 50 meV left. The size correction (after Kumagai and Oba) uses a static permittivity taken as 14.4 to 19.1 by axis. In our DFT code's perturbation theory with r²SCAN a polar vibration is too near zero in frequency to fix the permittivity, and that vibration is taken as real and very soft. Of three sites it is on the one that is lowest at a charge of +2, by 0.27 and 0.30 eV in PBEsol. Its other charges were started only there, and on another site its levels may differ. Of the four sites that Se has, only three were calculated.", "VASP then ran DD-RSH-CAM on three of the defect's structures and on the perfect cell, with the atoms held. Those are the states that were stable in r²SCAN or might become so, and the hybrid hasn't tested any other charge. The valence-band top is the perfect cell's highest level, moved by r²SCAN's step from its k-point to the true top, and the gap of 2.2 eV is DD-RSH-CAM's by our DFT code. These values leave out spin–orbit coupling, which narrows the ground state's gap by 0.13 eV. DD-RSH-CAM's share of exact exchange falls from 100% at short range to 13% at long range, which is the inverse of the crystal's electronic permittivity, and is half way between at 0.4 Å.", "As the Fermi level rises through the gap, the defect's charge goes from +2 to 0. (+2/0) lies 0.73 eV above the valence-band top and 1.49 eV below the conduction-band bottom. It takes more than one electron at once (negative U), and there the charge +1 lies 0.16 eV higher. No negative state was found to be stable in the gap.", "Counting from the valence-band top, the study from r²SCAN+rVV10's energies, in HSE06's gap of 2.0 eV, has (+2/0) at 0.43 eV. That puts (+2/0) 1.56 eV below HSE06's conduction-band bottom.", "At a charge of +2, one Ge atom nearby moves 1.1 Å away from the site, and then has 4 Se at 2.29 to 2.62 Å. At a charge of 0, its nearest Ge (at first 2.35 Å away) moves about 0.55 Å inwards.", "No run was made at a negative charge, since the search stops where PBEsol shows no level of the defect's own for more electrons, so such a state isn't ruled out.", "The remaining notes are on the crystal's structure and ground state.", "The ground state's band edges weren't searched for again with spin–orbit coupling, so its gap with that may be too wide."]}, "run_times": {"this_property": ["Our DFT code, r²SCAN DFPT permittivity and Born charges with their ground state (56 atoms, 12 k-points, further k-points of its own for the field's response): 8.0 min on 16 vCPUs (Intel Xeon).", "Our DFT code, RPA@r²SCAN dielectric matrix at one q-point with its ground state (56 atoms, 2 k-points, 6,563 empty bands, 100 eV screening cutoff): 70 min on 32 vCPUs (Intel Xeon).", "Our DFT code, DD-RSH-CAM single point (56 atoms, 4 k-points): 14 min on 32 vCPUs (Intel Xeon).", "Our DFT code, DD-RSH-CAM's screened stand-in single point with band energies (56 atoms, 4 k-points, bands at 3 k-points): 22 min on 32 vCPUs (Intel Xeon).", "Our DFT code, r²SCAN single point (56 atoms, 6 k-points): 1.7 min on 4 vCPUs (Intel Xeon).", "Our DFT code, r²SCAN single point (56 atoms, 30 k-points): 59 s on 16 vCPUs (Intel Xeon).", "Our DFT code, r²SCAN single point with band energies, 5 runs (56 atoms): from 33 s (6 k-points, bands at 23 k-points) to 1.8 min (6 k-points, bands at 42 k-points) on 16 vCPUs, summing to 4.8 min.", "Our DFT code, HSE06 single point with band energies (56 atoms, 4 k-points, bands at 3 k-points): 17 min on 32 vCPUs (Intel Xeon).", "Our DFT code, r²SCAN DFPT Γ-point phonons, permittivity and Born charges with their ground state (56 atoms, 12 k-points, further k-points of its own for the field's response): 16 min on 16 vCPUs (Intel Xeon).", "pydefect, finite-size charge corrections, 10 runs: 2 to 4 s each on 4 vCPUs, summing to 26 s.", "Its runs, timed or not, include those on the perfect crystal, and the semilocal search for the defect's structures."]}}